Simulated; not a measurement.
{"formula": "Ag3Zn3Ga2", "space_group": "C2/m", "property": "Bader charges", "method": {"name": "r²SCAN, with Bader's analysis of the density", "program": "our DFT code", "known_error": "In our tests on over 100 crystals, our DFT code's and VASP's mean charges of an element differed by 0.01 e in the median, and by about 0.3 e at most, in perchlorates, where our DFT code's match a calculation with all the electrons."}, "notes": ["A Bader charge is not an oxidation state: in a salt it's usually smaller, and in an alloy it also counts how the atoms share the space.", "Our own script averages the atoms' charges, and gives any maximum of the density on a bond between two like atoms of a non-metal or metalloid to those atoms.", "Electrons between the atoms, as in an electride, count as an atom's unless the density has a maximum there."], "structure": {"cell": {"a": 12.055, "b": 4.656, "c": 5.05, "beta": 113.09}, "sites": [["Ag", "2a", 0, 0, 0], ["Ag", "4i", 0.1296, 0, 0.5935], ["Zn", "2d", 0, 0.5, 0.5], ["Zn", "4i", 0.3786, 0, 0.8312], ["Ga", "4i", 0.2489, 0, 0.1858]], "relaxed_in": "r²SCAN", "starting_structure": "a calculated one from the Alexandria database"}, "values": {"mean_charges_e": {"Ag": -0.23, "Zn": 0.16, "Ga": 0.11}, "mean_basin_volumes_Å3": {"Ag": 18.1, "Zn": 14.6, "Ga": 16.1}}, "ground_state": {"method": "r²SCAN", "program": "our DFT code", "energy_above_hull_meV_per_atom": 87, "magnetic_order": "none"}, "run_times": {"this_property": ["Our DFT code, r²SCAN single point with Bader charges (8 atoms, 768 k-points): 9 s on 16 vCPUs (AMD EPYC)."]}}